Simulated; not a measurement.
{"formula": "BaSr2NbO5", "space_group": "Immm", "property": "altermagnetism and spin splitting", "method": {"name": "r²SCAN", "program": "dft", "known_error": "Its classing of a given order agreed with a second analysis for all 137 antiferromagnets in our tests, so it is as sure as the calculated order and structure."}, "notes": ["These values belong to the calculated collinear order, which may well not be the real one, and another order would have others.", "The remaining notes are on the crystal's structure and ground state.", "Without a U, r²SCAN can turn an insulating oxide or halide with moments into a metal.", "r²SCAN can give a metal moments that are too large, or that the real one lacks, and can choose the wrong order."], "caution": "The crystal's structure or ground state is in some doubt; see the notes after the results.", "values": {"is_altermagnet": false, "largest_spin_moment_within_a_sphere_μB": 0.35}, "structure": {"cell": {"a": 3.997, "b": 6.041, "c": 11.879}, "sites": [["Ba", "2a", 0, 0, 0], ["Sr", "4j", 0.5, 0, 0.2844], ["Nb", "2c", 0.5, 0.5, 0], ["O", "2d", 0.5, 0, 0.5], ["O", "8l", 0, 0.2348, 0.3732]], "relaxed_in": "r²SCAN", "starting_structure": "a calculated one from the Alexandria database"}, "ground_state": {"method": "r²SCAN", "program": "dft", "energy_above_hull_meV_per_atom": 63, "magnetic_order": "antiferromagnetic", "kind_of_order_is_decided_in_this_method": false}, "notes_on_the_results": {"notes": ["In the calculated order, spins are parallel out to 6.04 Å, and opposed in all of the Nb–Nb pairs at 6.96 Å and in none at 7.24 Å. The real crystal's pattern can be another.", "It isn't an altermagnet, since a translation takes one spin's atoms to the other's, which makes the two spins' bands the same at every k-point. None of the orders that were searched is one.", "The remaining notes are on the crystal's structure and ground state.", "The magnetic order is undecided, since the lowest states are too close to rank with confidence."]}}